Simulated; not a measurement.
{"formula": "C13H10N2O6S", "space_group": "P-1", "property": "refractive index and optical absorption", "method": {"name": "r²SCAN+rVV10 by independent particles, moved to HSE06's gap, without excitons, local fields, phonons or spin–orbit coupling", "program": "dft", "known_error": "In our tests on three crystals of molecules or rare-gas atoms the refractive index was 6 to 9% too high, partly because their relaxed cells are denser than the measured ones."}, "notes": ["Local fields, which are strong in a molecule or a molecular ion, would lower the index most along its bonds, and can halve the birefringence, though they hardly changed a carbonate's.", "The onsets rest on HSE06's gap, which is too narrow in such crystals, and leave out excitons, which lower a real edge and so take back much of that error, or reverse it. In our two tests, that gap lay 0.3 and 0.4 eV above the measured edge of absorption.", "The remaining notes are on the crystal's structure and ground state.", "In a crystal of molecules, the gap in r²SCAN+rVV10 was typically 35 to 45% narrower than by G₀W₀ in our tests."], "structure": {"cell": {"a": 6.848, "b": 9.681, "c": 9.886, "alpha": 102.15, "beta": 100.42, "gamma": 98.68}, "sites": [["C", "2i", 0.0138, 0.0587, 0.3199], ["C", "2i", 0.0545, 0.2816, 0.4974], ["C", "2i", 0.0605, 0.8565, 0.5759], ["C", "2i", 0.1975, 0.1058, 0.2894], ["C", "2i", 0.1983, 0.3044, 0.9172], ["C", "2i", 0.2367, 0.3306, 0.4624], ["C", "2i", 0.2527, 0.9155, 0.5442], ["C", "2i", 0.2781, 0.388, 0.834], ["C", "2i", 0.308, 0.2429, 0.3602], ["C", "2i", 0.3195, 0.228, 0.9876], ["C", "2i", 0.4005, 0.6797, 0.1099], ["C", "2i", 0.4781, 0.3974, 0.8202], ["C", "2i", 0.4819, 0.7629, 0.0278], ["H", "2i", 0.0763, 0.0461, 0.7362], ["H", "2i", 0.0446, 0.3004, 0.9305], ["H", "2i", 0.1532, 0.6846, 0.3828], ["H", "2i", 0.2541, 0.0367, 0.2106], ["H", "2i", 0.2602, 0.1623, 0.0524], ["H", "2i", 0.2438, 0.6716, 0.1165], ["H", "2i", 0.3203, 0.4384, 0.5149], ["H", "2i", 0.4508, 0.2819, 0.3352], ["H", "2i", 0.4647, 0.0817, 0.5876], ["H", "2i", 0.4595, 0.5333, 0.2407], ["O", "2i", 0.0249, 0.4769, 0.1718], ["O", "2i", 0.1902, 0.8543, 0.9856], ["O", "2i", 0.2477, 0.5925, 0.7047], ["O", "2i", 0.3298, 0.8483, 0.4523], ["O", "2i", 0.3382, 0.0463, 0.6186], ["O", "2i", 0.4157, 0.8979, 0.8645], ["N", "2i", 0.0192, 0.6334, 0.3978], ["N", "2i", 0.353, 0.8438, 0.9535], ["S", "2i", 0.1188, 0.4842, 0.7448]], "relaxed_in": "r²SCAN+rVV10", "starting_structure": "a measured one from the Crystallography Open Database"}, "values": {"refractive_index_at_long_wavelengths": 1.84, "electronic_permittivity": 3.38, "refractive_index_at_589_nm": 1.91, "refractive_index_at_589_nm_by_polarisation": {"at 46° from c": 1.8, "at 24° from b": 1.88, "at 26° from a": 2.04}, "birefringence_at_long_wavelengths": 0.231, "birefringence_at_589_nm": 0.238, "abbe_number": 13, "onset_of_direct_absorption_at_1_per_μm_eV": 2.85, "onset_above_band_gap_eV": 0.02, "onset_of_direct_absorption_at_10_per_μm_eV": 4.02, "direct_absorption_at_589_nm_per_μm": 0, "efficiency_of_an_ideal_solar_cell_0.5_μm_thick_by_direct_absorption_percent": 5.1}, "ground_state": {"method": "r²SCAN+rVV10", "program": "dft", "energy_above_hull_meV_per_atom": 337, "magnetic_order": "none"}, "notes_on_the_results": {"notes": ["Every transition is moved up by 0.80 eV, which makes the least direct gap 2.84 eV, as in HSE06. That is also its band gap, to within 0.02 eV.", "The transition across r²SCAN+rVV10's least direct gap, at Γ, is weak: its Kane energy 2|p|²/m is 0.07 eV, as a mean over polarisations. The first transition at that point whose mean Kane energy is 1 eV or more lies 2.08 eV higher.", "Some polarisation reaches 1 per μm at 2.84 eV, and at 3.99 eV all of them do, a spread of 1.15 eV. The first polarisation lies at 35° from c and the last at 13° from c, 48° apart. In between, the strongest absorption falls back to 0.00 per μm, at 3.48 eV.", "Up to 10 eV, the mean ε₂, smoothed by 0.1 eV, has 6 peaks, of which the lowest in energy and the most prominent are 0.50 at 3.1 eV, 4.1 at 5.1 eV, 3.2 at 5.7 eV and 4.3 at 6.5 eV.", "Sunlight (AM1.5G) offers 2.9 mA/cm² above the band gap of 2.83 eV, of which a film 500 nm thick on a mirror, with no reflection at its front, absorbs 2.2. With only the radiative loss of a perfect absorber with that gap, a film's efficiency would be 5.1%.", "The remaining notes are on the crystal's structure and ground state.", "Its volume ends 7% smaller than in the measured structure from which it began. The calculation leaves out thermal and zero-point expansion."]}, "run_times": {"this_property": ["HSE06 single point with band energies (64 atoms, 16 k-points, bands at 4 k-points): 50 s on 32 vCPUs (Intel Xeon).", "r²SCAN+rVV10 single point with independent-particle optics (64 atoms, 36 k-points, 266 bands, k·p interpolation between the k-points): 67 s on 16 vCPUs (AMD EPYC).", "r²SCAN+rVV10 single point with independent-particle optics (64 atoms, 36 k-points, 1 k-point for the optics, 83 empty bands): 39 s on 16 vCPUs (AMD EPYC).", "Together these used 55 vCPU-minutes."]}}